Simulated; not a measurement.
{"formula": "SeO2", "space_group": "P2_12_12_1", "property": "surface energy and band edges", "of": {"face": "(0 1 0)", "termination": "Se, with O at 0.35 Å beneath it as cut"}, "method": {"name": "r²SCAN+rVV10 on a slab, with HSE06 for the band edges that are marked so", "program": "dft", "known_error": "In our tests on ten faces, ionisation energies were on average 0.4 eV off in HSE06 and 0.8 in r²SCAN, and up to 1.1 and 1.7 too low (MgO), and seven faces' affinities 0.3 and 0.4 eV off on average, and up to 0.9 and 1.2; the surface energy is untested."}, "notes": ["Layers, chains or molecules can stay where the learned potential left them, with forces under the limit, so the outer atoms' moves are unsure.", "The cut breaks no bond between nearest neighbours.", "The slab is bare and stoichiometric. A learned potential (PET-OMat) chose its cut and starting positions, from which r²SCAN+rVV10 relaxed it, with its middle held. A reconstruction may have been missed.", "The remaining notes are on the crystal's structure and ground state.", "The gap in r²SCAN+rVV10 is typically 20 to 30% too narrow, by our tests."], "caution": "The crystal's structure or ground state is in some doubt; see the notes after the results.", "values": {"surface_energy_J_per_m2": 0.32, "ionisation_energy_eV": 6.99, "electron_affinity_eV": 3.18, "ionisation_energy_hse06_eV": 7.58, "electron_affinity_hse06_eV": 2.77, "gap_at_face_eV": 3.81, "tensile_surface_stress_averaged_over_directions_N_per_m": -0.2, "outer_atoms_move_out_from_slab_middle_A": {"Se": -0.08}}, "structure": {"cell": {"a": 4.285, "b": 4.993, "c": 8.026}, "sites": [["Se", "4a", 0.1718, 0.0676, 0.4024], ["O", "4a", 0.1959, 0.1971, 0.2174], ["O", "4a", 0.2203, 0.6386, 0.0334]], "relaxed_in": "r²SCAN+rVV10", "starting_structure": "a calculated one from the Alexandria database", "slab": {"atoms": 60, "thickness_A": 25.0, "surface_cell": {"a": 4.28, "b": 8.03, "gamma": 90.0}}}, "ground_state": {"method": "r²SCAN+rVV10", "program": "dft", "energy_above_hull_meV_per_atom": 20, "magnetic_order": "none"}, "notes_on_the_results": {"notes": ["The remaining notes are on the crystal's structure and ground state.", "The crystal lies 20 meV per atom above another structure of this formula, a measured one (COD 9008418) in space group P4_2/mbc."]}, "run_times": {"this_property": ["The learned potential PET-OMat, first guess at the structure, which DFT may not use (12 atoms): 9 s on 4 vCPUs (AMD EPYC).", "The learned potential PET-OMat, screening and relaxations of candidate slabs, 3 runs (at most 128 atoms): from 72 s (1 face) to 15 min (12 faces) on 16 vCPUs (AMD EPYC), summing to 17 min.", "r²SCAN+rVV10 relaxation in a fixed cell, 8 runs (cell with vacuum): from 20 s (24 atoms, 16 k-points, 8 steps) to 35 s (36 atoms, 16 k-points, 7 steps) on 16 vCPUs, summing to 3.5 min.", "r²SCAN+rVV10 single point, 8 runs (cell with vacuum): from 9 s (24 atoms, 25 k-points) to 32 s (60 atoms, 15 k-points) on 16 vCPUs, summing to 2.3 min.", "r²SCAN+rVV10 single point, 7 runs: from 7 s (12 atoms, 90 k-points) to 34 s (36 atoms, 6 k-points, cell with vacuum) on 4 vCPUs, summing to 2.0 min.", "r²SCAN+rVV10 single point with band energies, 4 runs (cell with vacuum): from 31 s (36 atoms, 25 k-points, bands at 33 k-points) to 54 s (60 atoms, 15 k-points, bands at 26 k-points) on 16 vCPUs (AMD EPYC), summing to 2.8 min.", "r²SCAN+rVV10 single point with band energies, 2 runs (12 atoms, bands at 1 k-point): 5 s (32 k-points) and 6 s (75 k-points) on 4 vCPUs (Intel Xeon).", "HSE06 single point with band energies (12 atoms, 32 k-points, bands at 6 k-points): 25 s on 16 vCPUs (AMD EPYC).", "HSE06 single point, 4 runs (cell with vacuum): from 20 s (24 atoms, 9 k-points) to 67 s (36 atoms, 6 k-points) on 16 vCPUs, summing to 2.8 min.", "Together these used 8.0 vCPU-hours.", "These runs were for 4 cuts of its faces together."]}}